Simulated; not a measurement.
{"formula": "LuMn6Ge6", "space_group": "P6/mmm", "property": "electric field gradients and quadrupole couplings", "method": {"name": "r²SCAN", "program": "dft", "known_error": "In our tests on 74 crystals, none a known magnet or with a U, 83 quadrupole couplings lay typically 10% from the measured ones, but small ones can be far off, and in four salts with nearly degenerate d orbitals Fe's Mössbauer splittings were mostly 1.6 to 3 times too large."}, "notes": ["The gradients are for atoms at rest. Vzz is the tensor's principal value of largest size. A coupling is the size of eQVzz/h, for the isotope's tabulated quadrupole moment Q (Stone, IAEA, INDC(NDS)-0833, 2021). A site's number counts its element's sites in the structure's order.", "Spin–orbit coupling is left out, which can move the gradients at and beside Lu. In our tests it moved some heavy elements' by next to nothing, and Bi's in Bi₂Se₃ by over half.", "The gradients are those of the magnetic state, whose order, uneven filling of the orbitals or slight distortion can give a site a gradient or an asymmetry that the structure's symmetry forbids. Where it makes a site's atoms differ, the largest is given. An NQR line leaves out the hyperfine field of that order, which would split it.", "The remaining notes are on the crystal's structure and ground state.", "r²SCAN can give a metal moments that are too large, or that the real one lacks, and can choose the wrong order."], "caution": "Some of these results are doubtful; see the notes after them.", "structure": {"cell": {"a": 5.153, "c": 8.113}, "sites": [["Lu", "1a", 0, 0, 0], ["Mn", "6i", 0.5, 0, 0.2507], ["Ge", "2c", "1/3", "2/3", 0], ["Ge", "2d", "1/3", "2/3", 0.5], ["Ge", "2e", 0, 0, 0.3425]], "relaxed_in": "r²SCAN", "starting_structure": "a measured one from the Crystallography Open Database"}, "values": {"sites": {"Lu": {"Vzz_1e21_V_per_m2": -3.0, "asymmetry": 0.0, "isotope": "175Lu", "quadrupole_coupling_size_MHz": 253, "highest_NQR_line_MHz": 54.2}, "Mn": {"Vzz_1e21_V_per_m2": -4.51, "asymmetry": 0.7, "Vzz_axis": "at right angles to c", "isotope": "55Mn", "quadrupole_coupling_size_MHz": 36.0, "highest_NQR_line_MHz": 10.0}, "Ge1": {"Vzz_1e21_V_per_m2": -9.98, "asymmetry": 0.0, "isotope": "73Ge", "quadrupole_coupling_size_MHz": 47.3, "highest_NQR_line_MHz": 7.88}, "Ge2": {"Vzz_1e21_V_per_m2": -17.3, "asymmetry": 0.0, "isotope": "73Ge", "quadrupole_coupling_size_MHz": 81.8, "highest_NQR_line_MHz": 13.6}, "Ge3": {"Vzz_1e21_V_per_m2": -4.33, "asymmetry": 0.0, "isotope": "73Ge", "quadrupole_coupling_size_MHz": 20.5, "highest_NQR_line_MHz": 3.42}}}, "ground_state": {"method": "r²SCAN", "program": "dft", "energy_above_hull_meV_per_atom": 2, "magnetic_order": "antiferromagnetic"}, "notes_on_the_results": {"notes": ["By Löwdin's projections, Mn's d orbitals hold 5.90 electrons, and dxy + dx²−y² − (dxz + dyz)/2 − dz² is −0.08, with z along the axis of Vzz. These counts move charge from anions to cations, so they compare only between sites with like neighbours, and to about 0.03 electron. A positive imbalance makes Vzz more positive, but uneven p orbitals, which aren't counted, often outweigh it.", "At Lu, Ge1, Ge2 and Ge3, a coarser mesh of k-points may change the gradient by up to a quarter, or by 0.04 × 10²¹ V/m² where it is small."]}, "run_times": {"this_property": ["r²SCAN single point with electric field gradients, 2 runs (26 atoms, spin-polarised): 25 s (192 k-points) and 43 s (400 k-points) on 16 vCPUs (AMD EPYC).", "r²SCAN single point (26 atoms, 300 k-points, spin-polarised): 39 s on 16 vCPUs (AMD EPYC).", "Together these used 29 vCPU-minutes."]}}